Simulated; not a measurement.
{"formula": "Ba6PdSe5", "space_group": "C2/m", "property": "band gap under pressure", "method": {"name": "r²SCAN+rVV10, from cells of slightly less and more volume with the shape and atoms relaxed, at 0 K", "program": "dft", "known_error": "In our tests of r²SCAN on nine mostly stiff crystals without moments, the gap's dE/d ln V was on average 1.0 eV from the measured one and its dE/dP 7 meV per GPa, though a soft crystal's error per GPa can be many times that."}, "notes": ["The remaining notes are on the crystal's structure and ground state.", "The gap in r²SCAN+rVV10 is typically 20 to 30% too narrow, by our tests."], "structure": {"cell": {"a": 8.066, "b": 13.97, "c": 8.066, "beta": 109.47}, "sites": [["Ba", "4i", 0.2478, 0, 0.7514], ["Ba", "8j", 0.2482, 0.1654, 0.2485], ["Pd", "2a", 0, 0, 0], ["Se", "2d", 0, 0.5, 0.5], ["Se", "4g", 0, 0.3335, 0], ["Se", "4h", 0, 0.1678, 0.5]], "relaxed_in": "r²SCAN+rVV10", "starting_structure": "a calculated one from the Alexandria database"}, "values": {"gap_slope_with_pressure_meV_per_GPa": -48.8, "gap_slope_with_log_volume_eV": 1.9, "least_direct_gap_slope_with_log_volume_eV": 1.75, "hydrostatic_bulk_modulus_GPa": 38.9}, "ground_state": {"method": "r²SCAN+rVV10", "program": "dft", "energy_above_hull_meV_per_atom": 41, "band_gap_eV": 1.91, "magnetic_order": "none"}, "notes_on_the_results": {"notes": ["With 2% less and more volume (steps of 0.02 in ln V), and the shape and atoms relaxed, the pressure changes by +0.81 and −0.74 GPa, which is a bulk modulus of 38.9 GPa. Each 1% of volume changes a by 0.33%, b by 0.34% and c by 0.33%, and the angles too.", "The r²SCAN+rVV10 gap changes by −40 meV when squeezed and by +36 meV when stretched, so dE/d ln V is 1.90 eV and dE/dP is −48.8 meV per GPa.", "The least direct gap changes by −37 meV when squeezed and by +33 meV when stretched, so its dE/d ln V is 1.75 eV and its dE/dP is −44.8 meV per GPa."]}, "run_times": {"this_property": ["r²SCAN+rVV10 relaxation in a fixed cell, 7 runs (12 atoms, 96 k-points): from 13 s (1 step) to 48 s (3 steps) on 16 vCPUs (AMD EPYC), summing to 3.2 min.", "r²SCAN+rVV10 single point with band energies, 3 runs (12 atoms, 3×3×3 k-mesh): from 10 s to 13 s (both of those: bands at 50 k-points) on 16 vCPUs (AMD EPYC), summing to 35 s.", "Together these used 61 vCPU-minutes."]}}